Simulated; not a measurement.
{"material": "amorphous SiO₂/largely crystalline HfO₂ with an oxide layer of 75% Lu and 25% Rb", "family": "dipole layers between amorphous silica and largely crystalline hafnia", "design": {"dopant": "Rb", "codopant": "Lu", "share": 75}, "added_cations_1e14_per_cm2": {"Lu": 5.44, "Rb": 1.81}, "method": "Learned potentials made this structure. NEP89 quenched the two films, and PET-MAD relaxed them, and then, with every mass set to 25 u, melted the middle of the stack at 5000 K, held it at 3200 K for 4.5 ps, cooled it to 1400 K in 9 ps and then to 100 K, and relaxed it. r²SCAN at 500 eV (PAW, Γ point, dipole correction) then relaxed it for up to 12 steps, towards 0.12 eV/Å. Atoms tagged 0 stayed where the potentials put them, and those tagged 2 moved as one body. The undoped stacks' and crystalline oxides' values were calculated beforehand in the DFT code, with the same PAW files. A threshold shift is the vacuum step of a blank, which is the same stack with a layer of HfO₂, less this stack's.", "check_against_measurements": "This method missed its check: for six elements, differences between mean shifts were 0.32 V off, where 0.25 was allowed and predicting no change gives 0.44. That supports a large change's direction, and not its size. The other quantities are unchecked. No measured shift was compared for Lu. No measured shift was compared for Rb.", "limits": "There is no silicon channel, gate metal or fixed charge, and the layer was put at the interface by hand. The potentials have no explicit long-range electrostatics. PET-MAD's energies favour large dipoles more than r²SCAN's do, so it probably exaggerates differences between layers. The slab's free faces can set its gap. The melt's height is fixed by an assumed volume for each oxide, which the added thickness mostly repeats.", "note": "This is one small glass. Its step scatters from glass to glass by 0.6 to 1.2 V, depending on the layer, so only the mean of many is a prediction. A state's shares are as the DFT code divides it among the atoms, and another division would give other shares.", "zero_of_the_shifts": "The blank only adds HfO₂ to HfO₂, which should shift nothing, yet its vacuum step lies 0.26 ± 0.05 V from that of the stack with no layer, for an unknown cause. So the zero of these shifts is unsure by about that much, and those from the blank were mostly more negative than the measured ones.", "threshold_shift_of_all_cells_V": {"mean": -0.663, "standard_error": 0.092, "cells": 127, "mean_from_the_stack_with_no_layer": -0.401}, "r2SCAN": {"vacuum_step_hafnia_less_silica_eV": -1.1, "slab_gap_eV": 4.167, "highest_filled_state_shares": {"O": 0.9, "Si": 0.01, "Hf": 0.03, "Rb": 0.0, "Lu": 0.07}, "lowest_empty_state_shares": {"O": 0.41, "Si": 0.0, "Hf": 0.57, "Rb": 0.0, "Lu": 0.02}, "threshold_shift_V": 0.333, "largest_force_left_eV_per_angstrom": 0.09, "dopants": {"Lu": {"effective_coordination_number": 5.58, "oxygen_bond_angstrom": 2.215, "share_of_its_oxygens_on_Si": 0.3, "share_of_its_oxygens_on_Hf": 0.74}, "Rb": {"effective_coordination_number": 6.13, "oxygen_bond_angstrom": 2.904, "share_of_its_oxygens_on_Si": 0.85, "share_of_its_oxygens_on_Hf": 0.15}}, "Si_O_Si_bridges": 44, "oxygens_on_one_Si": 8, "O_O_bonds": 0}, "structure_from_the_learned_potentials": {"cell_angstrom": [10.5, 10.5, 29.0], "elements": "O Si Si O O Si Si O O Si O O O O O O Si Si O O O O O Si O O O O O Si O O Si Si Si O O O O O Si O Si O O Si O Si O O O O O O Si Si Si O Si O Si O O O O O Si Si Si O O O O O Hf O O O O O Hf O Hf O Hf O O O O Hf O O O O O Hf O Hf Hf O Hf O O Hf Hf O O O O Hf O O Hf O O Hf Hf O Hf Hf O Hf Hf O O O Hf O O O O Hf O Hf O O Hf Hf O O O O O O O Rb Lu Lu Lu O O O O Rb Lu O O O O Lu Lu O", "tags": "100010010110110111110011000011111010011100101100100110011100101100100111222212212121221211222221122221211212112212211212111111212112211222111111111111111111111111", "positions_angstrom": [[0.878, 2.518, 10.746], [0.858, 0.258, 6.58], [0.683, 7.931, 6.232], [0.767, 7.976, 7.862], [4.287, 6.014, 12.867], [5.648, 7.048, 6.486], [1.409, 3.101, 6.645], [8.778, 5.439, 14.709], [6.904, 7.275, 5.434], [3.91, 1.049, 11.684], [0.354, 9.347, 12.0], [8.52, 2.298, 8.107], [1.952, 5.092, 12.417], [5.233, 0.063, 11.427], [2.857, 6.079, 7.952], [2.64, 0.145, 12.162], [0.705, 5.87, 11.726], [2.932, 5.472, 13.661], [8.638, 7.807, 11.349], [2.066, 9.044, 10.043], [10.346, 3.455, 6.387], [1.143, 9.414, 5.698], [9.99, 2.834, 13.079], [9.405, 9.219, 11.161], [4.306, 6.373, 5.83], [8.108, 4.556, 6.886], [7.948, 8.412, 7.519], [8.141, 2.042, 5.634], [8.133, 10.286, 11.389], [7.744, 2.617, 9.481], [7.526, 5.542, 12.203], [1.311, 6.445, 10.278], [4.37, 7.135, 11.68], [8.178, 8.204, 5.898], [6.668, 0.052, 10.662], [1.36, 10.481, 8.103], [1.685, 6.778, 5.704], [3.362, 1.815, 10.29], [6.49, 9.407, 9.524], [4.39, 2.05, 12.815], [8.206, 0.493, 6.188], [6.148, 6.028, 7.635], [7.361, 5.274, 13.833], [6.993, 0.261, 7.283], [0.151, 6.836, 12.848], [1.994, 9.263, 11.645], [1.627, 2.932, 8.232], [8.802, 3.104, 6.711], [9.943, 9.402, 9.636], [5.395, 8.51, 7.216], [6.852, 3.969, 9.137], [8.741, 2.741, 10.716], [3.944, 6.553, 10.229], [9.749, 0.4, 6.702], [2.838, 5.842, 6.358], [2.146, 2.817, 9.788], [7.473, 6.725, 11.063], [5.972, 7.409, 11.394], [6.639, 9.308, 7.951], [1.596, 1.596, 6.012], [10.087, 3.179, 11.525], [2.412, 4.269, 6.072], [3.189, 8.201, 12.16], [6.68, 1.504, 9.929], [9.667, 7.594, 5.708], [8.064, 9.692, 5.193], [2.654, 5.867, 9.548], [0.899, 9.18, 8.953], [7.376, 5.182, 8.203], [7.793, 6.166, 9.53], [6.406, 6.298, 14.576], [2.805, 4.297, 9.928], [4.696, 6.539, 21.996], [4.366, 8.289, 23.807], [3.217, 10.039, 23.381], [7.174, 4.789, 23.76], [8.858, 3.18, 17.986], [9.619, 8.292, 23.804], [7.217, 10.043, 21.801], [0.495, 4.433, 15.943], [0.553, 1.29, 22.274], [8.653, 4.852, 19.92], [5.81, 4.789, 22.282], [6.053, 8.443, 20.15], [3.22, 3.039, 23.378], [1.922, 4.795, 23.757], [3.17, 1.982, 16.003], [7.223, 6.533, 21.799], [6.167, 10.278, 18.129], [4.694, 9.878, 19.635], [4.693, 3.039, 21.988], [4.692, 10.042, 21.996], [9.944, 6.543, 21.991], [1.921, 1.29, 23.747], [9.618, 4.795, 23.807], [1.86, 10.084, 19.512], [3.223, 8.533, 20.017], [8.473, 6.54, 23.384], [5.808, 1.292, 22.285], [9.616, 1.285, 23.802], [8.471, 3.04, 23.389], [3.503, 10.095, 18.026], [1.968, 3.043, 21.794], [7.535, 3.155, 19.631], [5.084, 4.856, 18.192], [7.223, 3.04, 21.802], [3.401, 3.423, 18.343], [9.944, 3.044, 21.998], [0.704, 1.283, 20.082], [7.596, 10.062, 19.694], [9.937, 10.04, 21.986], [7.177, 8.289, 23.752], [2.072, 2.826, 19.711], [1.968, 10.037, 21.794], [1.972, 6.539, 21.794], [2.504, 3.73, 16.367], [7.501, 6.513, 19.607], [4.362, 1.294, 23.806], [9.877, 1.368, 18.04], [3.22, 6.538, 23.382], [8.846, 6.493, 17.974], [7.321, 0.142, 16.409], [2.142, 6.769, 19.704], [6.368, 6.396, 17.876], [1.129, 4.76, 20.033], [9.026, 1.372, 16.095], [0.558, 4.794, 22.28], [3.662, 6.006, 18.865], [1.924, 8.292, 23.751], [7.033, 3.688, 14.102], [8.594, 8.276, 19.717], [8.471, 10.039, 23.383], [7.174, 1.294, 23.762], [10.025, 8.253, 18.1], [5.818, 1.329, 15.867], [4.364, 4.785, 23.801], [0.557, 8.293, 22.276], [5.806, 8.291, 22.282], [0.972, 6.744, 18.057], [6.102, 3.017, 18.272], [6.09, 4.85, 20.121], [5.968, 0.982, 20.242], [8.587, 1.34, 19.699], [0.701, 8.389, 20.063], [6.967, 8.993, 15.572], [3.981, 8.837, 15.324], [9.294, 3.248, 14.968], [10.203, 4.826, 18.294], [5.009, 2.893, 14.652], [0.65, 10.101, 17.941], [0.98, 2.768, 17.944], [10.132, 4.771, 11.236], [3.295, 1.153, 19.87], [5.248, 3.986, 11.203], [7.593, 7.083, 16.128], [4.53, 4.373, 16.337], [9.736, 7.945, 16.102], [2.373, 6.506, 14.75], [3.112, 4.037, 14.369], [4.517, 1.569, 17.635], [0.243, 6.508, 14.922], [8.678, 10.026, 17.897]]}, "structure_after_r2SCAN": {"cell_angstrom": [10.5, 10.5, 29.0], "elements": "O Si Si O O Si Si O O Si O O O O O O Si Si O O O O O Si O O O O O Si O O Si Si Si O O O O O Si O Si O O Si O Si O O O O O O Si Si Si O Si O Si O O O O O Si Si Si O O O O O Hf O O O O O Hf O Hf O Hf O O O O Hf O O O O O Hf O Hf Hf O Hf O O Hf Hf O O O O Hf O O Hf O O Hf Hf O Hf Hf O Hf Hf O O O Hf O O O O Hf O Hf O O Hf Hf O O O O O O O Rb Lu Lu Lu O O O O Rb Lu O O O O Lu Lu O", "tags": "100010010110110111110011000011111010011100101100100110011100101100100111222212212121221211222221122221211212112212211212111111212112211222111111111111111111111111", "positions_angstrom": [[0.934, 2.529, 10.733], [0.858, 0.258, 6.58], [0.683, 7.931, 6.232], [0.767, 7.976, 7.862], [4.404, 6.041, 12.792], [5.648, 7.048, 6.486], [1.409, 3.101, 6.645], [8.942, 5.502, 14.589], [6.904, 7.275, 5.434], [3.962, 1.032, 11.623], [0.39, 9.388, 11.995], [8.52, 2.298, 8.107], [2.055, 5.104, 12.35], [5.246, 0.001, 11.38], [2.857, 6.079, 7.952], [2.676, 0.168, 12.124], [0.796, 5.884, 11.683], [3.075, 5.449, 13.567], [8.705, 7.803, 11.325], [2.07, 9.037, 10.036], [10.346, 3.455, 6.387], [1.143, 9.414, 5.698], [10.065, 2.84, 13.045], [9.443, 9.232, 11.17], [4.306, 6.373, 5.83], [8.108, 4.556, 6.886], [7.948, 8.412, 7.519], [8.141, 2.042, 5.634], [8.156, 10.276, 11.419], [7.766, 2.63, 9.49], [7.596, 5.534, 12.121], [1.357, 6.438, 10.226], [4.443, 7.173, 11.618], [8.178, 8.204, 5.898], [6.706, 0.041, 10.669], [1.36, 10.481, 8.103], [1.685, 6.778, 5.704], [3.407, 1.796, 10.231], [6.553, 9.408, 9.522], [4.514, 2.043, 12.704], [8.206, 0.493, 6.188], [6.148, 6.028, 7.635], [7.5, 5.296, 13.751], [6.993, 0.261, 7.283], [0.316, 6.9, 12.791], [2.03, 9.275, 11.635], [1.627, 2.932, 8.232], [8.802, 3.104, 6.711], [9.951, 9.422, 9.638], [5.395, 8.51, 7.216], [6.852, 3.969, 9.137], [8.798, 2.776, 10.688], [4.0, 6.562, 10.188], [9.749, 0.4, 6.702], [2.838, 5.842, 6.358], [2.192, 2.811, 9.765], [7.536, 6.738, 11.013], [6.044, 7.436, 11.327], [6.639, 9.308, 7.951], [1.596, 1.596, 6.012], [10.147, 3.198, 11.498], [2.412, 4.269, 6.072], [3.249, 8.215, 12.112], [6.723, 1.506, 9.964], [9.667, 7.594, 5.708], [8.064, 9.692, 5.193], [2.706, 5.857, 9.536], [0.899, 9.18, 8.953], [7.376, 5.182, 8.203], [7.854, 6.169, 9.485], [6.553, 6.322, 14.501], [2.867, 4.285, 9.893], [5.03, 6.545, 21.78], [4.699, 8.294, 23.591], [3.551, 10.045, 23.165], [7.508, 4.795, 23.545], [9.145, 3.199, 17.727], [9.952, 8.298, 23.588], [7.551, 10.048, 21.586], [0.691, 4.455, 15.826], [0.887, 1.295, 22.059], [8.943, 4.858, 19.707], [6.144, 4.794, 22.067], [6.374, 8.432, 19.943], [3.554, 3.044, 23.163], [2.256, 4.8, 23.541], [3.467, 1.994, 15.863], [7.557, 6.539, 21.584], [6.464, 10.263, 17.925], [5.0, 9.854, 19.438], [5.027, 3.045, 21.772], [5.025, 10.048, 21.781], [10.278, 6.548, 21.776], [2.255, 1.295, 23.531], [9.952, 4.8, 23.592], [2.174, 10.091, 19.297], [3.531, 8.521, 19.828], [8.807, 6.545, 23.168], [6.142, 1.297, 22.07], [9.95, 1.291, 23.587], [8.805, 3.046, 23.174], [3.795, 10.083, 17.846], [2.302, 3.049, 21.579], [7.832, 3.174, 19.4], [5.365, 4.884, 17.964], [7.557, 3.046, 21.587], [3.714, 3.439, 18.177], [10.278, 3.049, 21.783], [1.018, 1.285, 19.88], [7.901, 10.082, 19.488], [10.271, 10.045, 21.77], [7.51, 8.295, 23.537], [2.375, 2.822, 19.513], [2.302, 10.042, 21.578], [2.306, 6.545, 21.579], [2.738, 3.716, 16.23], [7.786, 6.535, 19.402], [4.696, 1.3, 23.591], [10.168, 1.363, 17.82], [3.554, 6.544, 23.166], [9.123, 6.51, 17.772], [7.605, 0.128, 16.204], [2.433, 6.776, 19.478], [6.63, 6.438, 17.677], [1.449, 4.772, 19.814], [9.309, 1.343, 15.91], [0.892, 4.799, 22.064], [3.921, 6.054, 18.555], [2.258, 8.297, 23.536], [7.22, 3.708, 14.04], [8.897, 8.288, 19.523], [8.805, 10.044, 23.167], [7.508, 1.299, 23.546], [10.309, 8.282, 17.918], [6.124, 1.341, 15.699], [4.698, 4.791, 23.586], [0.891, 8.299, 22.06], [6.14, 8.296, 22.067], [1.247, 6.767, 17.831], [6.397, 3.04, 18.048], [6.377, 4.866, 19.897], [6.286, 0.982, 20.024], [8.892, 1.368, 19.47], [1.014, 8.4, 19.847], [7.225, 9.006, 15.346], [4.348, 8.522, 15.334], [9.424, 3.29, 14.944], [10.491, 4.848, 18.096], [5.203, 2.864, 14.526], [0.941, 10.118, 17.744], [1.29, 2.761, 17.742], [10.202, 4.793, 11.237], [3.61, 1.162, 19.66], [5.268, 4.023, 11.166], [7.864, 7.121, 15.96], [4.767, 4.4, 16.13], [9.978, 8.024, 15.929], [2.565, 6.462, 14.695], [3.276, 3.995, 14.216], [4.826, 1.563, 17.469], [0.449, 6.508, 14.858], [8.97, 10.036, 17.702]]}, "run_times": ["melt and quench of 2 cells with the learned potential PET-MAD, 64 runs (162 atoms): 2,003 to 5,338 s each on 4 vCPUs (AMD EPYC, Intel Xeon).", "r²SCAN relaxation, 128 runs (162 atoms): 145 to 901 s each on 16 vCPUs (AMD EPYC, Intel Xeon).", "HSE06 single point, 4 runs (162 atoms): 586 to 920 s each on 16 vCPUs (AMD EPYC, Intel Xeon)."]}